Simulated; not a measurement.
{"formula": "TmAgTe2", "space_group": "P-42_1m", "property": "Seebeck coefficient against doping and temperature", "of": {"carriers": "electrons"}, "method": {"name": "Boltzmann equation at a constant relaxation time, on HSE06's bands without spin–orbit coupling, as our own script fitted them to its levels and r²SCAN's", "program": "Our DFT code and BoltzTraP2 26.3.1", "known_error": "In our only tests with gaps over 1 eV in r²SCAN, on three oxides and TiCoSb, whose gaps reach 2.2 eV, it fell short of all 14 measured coefficients, typically by a third. Those tests were with spin–orbit coupling."}, "notes": ["BoltzTraP2 interpolated the bands from 214 k-points that symmetry leaves distinct, and misses further points near the edges by about 3 meV.", "Each mass is that of one parabolic band with as many electrons and the same conductivity or Seebeck coefficient.", "The values without an axis are for grains of all orientations side by side.", "While one sign of carrier conducts, the coefficient depends on how the relaxation time changes with energy, and not on its length. The second set of values has scattering in proportion to the density of states, which in doped crystals missed measurements by more, nearly always falling short, and sometimes had the wrong sign.", "Doping only moves the Fermi level in the static crystal's bands, which is crude at 10²¹ per cm³. Phonon drag and polarons are left out, and whether the crystal can be so doped or so heated isn't calculated.", "The remaining notes are on the crystal's structure and ground state.", "Tm is calculated as trivalent, with its 4f electrons held in the core, so their moment and levels are left out. Its PAW file is pslibrary's, regenerated with an added f projector that was set by agreement with VASP.", "Tm's empty 4f level may really lie below the conduction band, and narrow the gap.", "r²SCAN+rVV10 puts Cu's and Ag's filled d levels too high, so such a compound's gap is typically 0.6 to 1.1 eV too narrow, and can close.", "The ground state's values with spin–orbit coupling are our DFT code's without it, plus the changes that VASP finds in r²SCAN, since our DFT code can't add it with our PAW files that hold 4f electrons in the core."], "caution": "Some of these results are doubtful; see the notes after them.", "structure": {"cell": {"a": 7.041, "c": 4.57}, "sites": [["Ag", "2a", 0, 0, 0], ["Tm", "2c", 0, 0.5, 0.1973], ["Te", "4e", 0.2023, 0.7023, 0.7096]], "relaxed_in": "r²SCAN+rVV10", "starting_structure": "a calculated one from the Materials Project"}, "values": {"net_doping_per_cm3": [1e+18, 1e+19, 1e+20, 1e+21], "seebeck_coefficient_microvolt_per_K": {"300 K": [-509, -316, -142, -48], "600 K": [-604, -407, -216, -90], "900 K": [-665, -468, -275, -125]}, "seebeck_coefficient_with_scattering_by_density_of_states_microvolt_per_K": {"300 K": [-410, -225, -114, -1], "600 K": [-545, -350, -173, -21], "900 K": [-600, -403, -212, -47]}, "seebeck_coefficient_by_axis_microvolt_per_K": {"a": {"300 K": [-502, -310, -143, -62], "600 K": [-606, -409, -220, -107], "900 K": [-677, -480, -288, -143]}, "c": {"300 K": [-512, -319, -141, -39], "600 K": [-603, -406, -214, -79], "900 K": [-659, -461, -268, -113]}}, "conductivity_over_relaxation_time_1e18_per_ohm_m_s": {"300 K": [0.053, 0.52, 4.7, 46], "600 K": [0.047, 0.47, 4.6, 46], "900 K": [0.046, 0.46, 4.6, 45]}, "conductivity_over_relaxation_time_by_axis_1e18_per_ohm_m_s": {"a": {"300 K": [0.028, 0.27, 2.3, 26], "600 K": [0.024, 0.24, 2.3, 27], "900 K": [0.024, 0.24, 2.4, 27]}, "c": {"300 K": [0.1, 1.0, 9.3, 87], "600 K": [0.093, 0.93, 9.1, 85], "900 K": [0.089, 0.89, 8.8, 81]}}, "undoped_seebeck_coefficient_microvolt_per_K": {"900 K": 72}, "undoped_seebeck_coefficient_with_scattering_by_density_of_states_microvolt_per_K": {"900 K": 540}, "undoped_seebeck_coefficient_by_axis_microvolt_per_K": {"a": {"900 K": 348}, "c": {"900 K": -210}}, "undoped_conductivity_over_relaxation_time_1e18_per_ohm_m_s": {"900 K": 0.001}, "undoped_conductivity_over_relaxation_time_by_axis_1e18_per_ohm_m_s": {"a": {"900 K": 0.00078}, "c": {"900 K": 0.0015}}, "undoped_carriers_of_each_sign_per_cm3": {"900 K": 9800000000000000.0}, "fermi_level_above_the_conduction_band_bottom_eV": {"300 K": [-0.08, -0.02, 0.06, 0.31], "600 K": [-0.23, -0.11, 0.03, 0.29], "900 K": [-0.4, -0.21, -0.02, 0.27]}, "conductivity_mass_in_electron_masses": {"300 K": [0.53, 0.54, 0.6, 0.61], "600 K": [0.6, 0.6, 0.61, 0.61], "900 K": [0.61, 0.61, 0.62, 0.63]}, "seebeck_mass_in_electron_masses": {"300 K": [1.1, 1.2, 1.2, 1.6], "600 K": [1.2, 1.2, 1.2, 1.6], "900 K": [1.3, 1.3, 1.3, 1.6]}, "highest_power_factor_over_relaxation_time_1e10_W_per_m_K2_s": {"300 K": 10, "600 K": 37, "900 K": 70}, "doping_at_that_power_factor_per_cm3": {"300 K": 1e+21, "600 K": 1e+21, "900 K": 1e+21}, "seebeck_coefficient_at_that_power_factor_microvolt_per_K": {"300 K": -48, "600 K": -90, "900 K": -125}, "with_a_coefficient_of_at_least_100_microvolt_per_K": {"highest_power_factor_over_relaxation_time_1e10_W_per_m_K2_s": {"300 K": 9.5, "600 K": 30}, "doping_at_that_power_factor_per_cm3": {"300 K": 8e+19, "600 K": 7e+20}, "seebeck_coefficient_at_that_power_factor_microvolt_per_K": {"300 K": -156, "600 K": -100}}, "gap_of_these_bands_eV": 1.4}, "ground_state": {"method": "r²SCAN+rVV10", "program": "our DFT code", "energy_above_hull_meV_per_atom": 0, "magnetic_order_without_4f_moments": "none"}, "notes_on_the_results": {"notes": ["The bands are r²SCAN's, corrected by a fit to HSE06's own levels at 55 k-points. Near the edges the fit misses a point that is left out of it by about 17 meV, on average.", "The bands have a gap of 1.40 eV, against a gap of 1.07 eV in r²SCAN. The 4f electrons of Tm are held in the core. That leaves out their moments, which would scatter the carriers, and their levels, which may lie in the gap and trap them.", "Within 0.3 eV of their bottom, the conduction bands have minima at a point near k = (0, 0, 0.06) (2 valleys) and at R (2 valleys, shared by 2 bands, 0.29 eV higher). Here k is in the reciprocal axes of the conventional cell. Valleys with a barrier of under 15 meV between them count as one.", "These bands leave out spin–orbit coupling, which our DFT code can't give with the PAW files that we made to hold 4f in the core. It would change the coefficient wherever it splits or moves a band's edge. In VASP's r²SCAN, the bands have a gap of 1.00 eV with it, and a gap of 1.06 eV without.", "The undoped values hang on the gap, and the coefficient above all on the assumption that electrons and holes have the same relaxation time. At 900 K they hold only for a perfect crystal, since a real one's defects can outnumber so few carriers. At 300 and 600 K the gap is too wide for the sums to give them.", "The highest power factor is sought among the dopings of 10¹⁷ to 10²¹ per cm³ that give the coefficient the carriers' own sign, and leave the Fermi level within 0.5 eV of the gap. At 300, 600 and 900 K it is still rising at one of those limits. At 300 and 600 K its coefficient is under 100 μV/K in size, so the carriers' own conduction of heat would leave a poor thermoelectric."]}, "run_times": {"this_property": ["Our DFT code, r²SCAN single point, 2 runs (8 atoms): 6 s (48 k-points) and 10 s (160 k-points) on 4 vCPUs (Intel Xeon).", "Our DFT code, r²SCAN single point with band energies, 12 runs (8 atoms, 48 k-points): from 8 s (bands at 6 k-points) to 49 s (bands at 90 k-points) on 4 vCPUs, summing to 4.2 min.", "Gaussian-process model of a hybrid's correction to the bands, 4 runs: 1 to 2 s each on 4 vCPUs (AMD EPYC), summing to 5 s.", "Our DFT code, HSE06 single point with band energies, 3 runs (8 atoms, 45 k-points, light settings): from 1.9 min to 3.4 min (both of those: bands at 14 k-points) on 16 vCPUs, summing to 7.7 min.", "BoltzTraP2, band interpolation and Boltzmann transport (8 atoms, 8 bands, 214 irreducible k-points): 7 s on 4 vCPUs (AMD EPYC).", "BoltzTraP2, band interpolation and search for valleys (8 atoms, 8 bands, 214 irreducible k-points): 7 s on 4 vCPUs (AMD EPYC).", "Together these used 2.4 vCPU-hours."]}}